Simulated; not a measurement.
{"formula": "Ca3P2", "space_group": "C2/m", "property": "shifts of the vibrations at Γ with pressure", "method": {"name": "harmonic modes at Γ, from force constants by displacements in r²SCAN+rVV10, in cells with 2% less and more volume, with the shape and atoms relaxed", "program": "The DFT code, with our own scripts for the modes and their slopes", "known_error": "In our tests on 14 insulators without moments, half of 62 measured slopes, all under 10 cm⁻¹ per GPa, were met within 0.4, and nine in ten within 1.1."}, "notes": ["A Grüneisen parameter is −d ln ν/d ln V, and a slope is that times the frequency over the bulk modulus, both at zero pressure and 0 K.", "In our tests, two codes' Grüneisen parameters differed by up to 0.15 for lines above 170 cm⁻¹, and mostly by up to 0.4 for those from 90 to 150, and none under 90 was compared. For a line near 90 cm⁻¹ that pressure softens fast, they were −5.9 and −4.4.", "Polar modes are taken at their transverse frequencies.", "The cell's angles change too, so the axes' changes needn't add up to the volume's.", "The remaining notes are on the crystal's structure and ground state.", "The gap in r²SCAN+rVV10 is typically 20 to 30% too narrow, by our tests."], "structure": {"cell": {"a": 16.991, "b": 4.459, "c": 10.763, "beta": 98.31}, "sites": [["Ca", "2a", 0, 0, 0], ["Ca", "4i", 0.0278, 0, 0.6596], ["Ca", "4i", 0.2945, 0, 0.3728], ["Ca", "4i", 0.3265, 0, 0.0271], ["Ca", "4i", 0.3705, 0, 0.712], ["P", "4i", 0.1395, 0, 0.4831], ["P", "4i", 0.182, 0, 0.1369], ["P", "4i", 0.4666, 0, 0.186]], "relaxed_in": "r²SCAN+rVV10", "starting_structure": "a calculated one from the Open Quantum Materials Database"}, "values": {"highest_mode_slope_cm-1_per_GPa": 7.6, "highest_mode_gruneisen_parameter": 0.94, "least_gruneisen_parameter_of_modes_from_50_cm-1": -0.5, "modes": [{"frequency_cm-1": 57, "symmetry": "Bu", "allowed_in": "infrared", "gruneisen_parameter": 0.3, "slope_cm-1_per_GPa": 0.3, "kinetic_energy_and_motion": "Ca 70%, P 30%"}, {"frequency_cm-1": 86, "symmetry": "Bg", "allowed_in": "Raman", "gruneisen_parameter": 0.8, "slope_cm-1_per_GPa": 1.6, "kinetic_energy_and_motion": "Ca 67%, P 33%"}, {"frequency_cm-1": 88, "symmetry": "Au", "allowed_in": "infrared", "gruneisen_parameter": 1.2, "slope_cm-1_per_GPa": 2.5, "kinetic_energy_and_motion": "Ca 70%, P 30%"}, {"frequency_cm-1": 93, "symmetry": "Bu", "allowed_in": "infrared", "gruneisen_parameter": -0.1, "slope_cm-1_per_GPa": -0.1, "kinetic_energy_and_motion": "Ca 75%, P 25%"}, {"frequency_cm-1": 94, "symmetry": "Ag", "allowed_in": "Raman", "gruneisen_parameter": -0.5, "slope_cm-1_per_GPa": -1.1, "kinetic_energy_and_motion": "Ca 78%, P 22%"}, {"frequency_cm-1": 113, "symmetry": "Ag", "allowed_in": "Raman", "gruneisen_parameter": 0.8, "slope_cm-1_per_GPa": 2.0, "kinetic_energy_and_motion": "Ca 85%, P 15%"}, {"frequency_cm-1": 122, "symmetry": "Ag", "allowed_in": "Raman", "gruneisen_parameter": 0.5, "slope_cm-1_per_GPa": 1.4, "kinetic_energy_and_motion": "Ca 52%, P 48%"}, {"frequency_cm-1": 125, "symmetry": "Au", "allowed_in": "infrared", "gruneisen_parameter": 0.9, "slope_cm-1_per_GPa": 2.6, "kinetic_energy_and_motion": "Ca 62%, P 38%"}, {"frequency_cm-1": 129, "symmetry": "Bg", "allowed_in": "Raman", "gruneisen_parameter": 0.9, "slope_cm-1_per_GPa": 2.9, "kinetic_energy_and_motion": "Ca 64%, P 36%"}, {"frequency_cm-1": 137, "symmetry": "Bu", "allowed_in": "infrared", "gruneisen_parameter": 2.3, "slope_cm-1_per_GPa": 7.5, "kinetic_energy_and_motion": "Ca 91%"}, {"frequency_cm-1": 139, "symmetry": "Ag", "allowed_in": "Raman", "gruneisen_parameter": 1.0, "slope_cm-1_per_GPa": 3.4, "kinetic_energy_and_motion": "Ca 65%, P 35%"}, {"frequency_cm-1": 140, "symmetry": "Bg", "allowed_in": "Raman", "gruneisen_parameter": 0.7, "slope_cm-1_per_GPa": 2.4, "kinetic_energy_and_motion": "Ca 59%, P 41%"}, {"frequency_cm-1": 145, "symmetry": "Au", "allowed_in": "infrared", "gruneisen_parameter": 1.3, "slope_cm-1_per_GPa": 4.4, "kinetic_energy_and_motion": "Ca 90%"}, {"frequency_cm-1": 149, "symmetry": "Bu", "allowed_in": "infrared", "gruneisen_parameter": 1.7, "slope_cm-1_per_GPa": 6.2, "kinetic_energy_and_motion": "Ca 75%, P 25%"}, {"frequency_cm-1": 165, "symmetry": "Ag", "allowed_in": "Raman", "gruneisen_parameter": 0.7, "slope_cm-1_per_GPa": 2.6, "kinetic_energy_and_motion": "Ca 65%, P 35%"}, {"frequency_cm-1": 166, "symmetry": "Bu", "allowed_in": "infrared", "gruneisen_parameter": 0.9, "slope_cm-1_per_GPa": 3.4, "kinetic_energy_and_motion": "Ca 69%, P 31%"}, {"frequency_cm-1": 168, "symmetry": "Au", "allowed_in": "infrared", "gruneisen_parameter": 2.0, "slope_cm-1_per_GPa": 8.1, "kinetic_energy_and_motion": "Ca 96%"}, {"frequency_cm-1": 169, "symmetry": "Bg", "allowed_in": "Raman", "gruneisen_parameter": 1.6, "slope_cm-1_per_GPa": 6.4, "kinetic_energy_and_motion": "Ca 90%"}, {"frequency_cm-1": 175, "symmetry": "Bu", "allowed_in": "infrared", "gruneisen_parameter": 1.53, "slope_cm-1_per_GPa": 6.3, "kinetic_energy_and_motion": "Ca 80%, P 20%"}, {"frequency_cm-1": 180, "symmetry": "Ag", "allowed_in": "Raman", "gruneisen_parameter": 0.89, "slope_cm-1_per_GPa": 3.8, "kinetic_energy_and_motion": "Ca 79%, P 21%"}, {"frequency_cm-1": 202, "symmetry": "Ag", "allowed_in": "Raman", "gruneisen_parameter": 0.68, "slope_cm-1_per_GPa": 3.3, "kinetic_energy_and_motion": "Ca 75%, P 25%"}, {"frequency_cm-1": 206, "symmetry": "Bu", "allowed_in": "infrared", "gruneisen_parameter": 1.02, "slope_cm-1_per_GPa": 5.0, "kinetic_energy_and_motion": "Ca 55%, P 45%"}, {"frequency_cm-1": 216, "symmetry": "Bu", "allowed_in": "infrared", "gruneisen_parameter": 0.42, "slope_cm-1_per_GPa": 2.1, "kinetic_energy_and_motion": "P 53%, Ca 47%"}, {"frequency_cm-1": 220, "symmetry": "Ag", "allowed_in": "Raman", "gruneisen_parameter": 0.78, "slope_cm-1_per_GPa": 4.0, "kinetic_energy_and_motion": "Ca 61%, P 39%"}, {"frequency_cm-1": 224, "symmetry": "Bu", "allowed_in": "infrared", "gruneisen_parameter": 0.88, "slope_cm-1_per_GPa": 4.7, "kinetic_energy_and_motion": "Ca 55%, P 45%"}, {"frequency_cm-1": 228, "symmetry": "Ag", "allowed_in": "Raman", "gruneisen_parameter": 1.39, "slope_cm-1_per_GPa": 7.5, "kinetic_energy_and_motion": "P 52%, Ca 48%; stretches Ca–P"}, {"frequency_cm-1": 237, "symmetry": "Bu", "allowed_in": "infrared", "gruneisen_parameter": 0.94, "slope_cm-1_per_GPa": 5.3, "kinetic_energy_and_motion": "Ca 79%, P 21%"}, {"frequency_cm-1": 242, "symmetry": "Ag", "allowed_in": "Raman", "gruneisen_parameter": 1.69, "slope_cm-1_per_GPa": 9.7, "kinetic_energy_and_motion": "P 63%, Ca 37%; stretches Ca–P"}, {"frequency_cm-1": 246, "symmetry": "Bg", "allowed_in": "Raman", "gruneisen_parameter": 1.63, "slope_cm-1_per_GPa": 9.5, "kinetic_energy_and_motion": "P 59%, Ca 41%; stretches Ca–P"}, {"frequency_cm-1": 247, "symmetry": "Au", "allowed_in": "infrared", "gruneisen_parameter": 1.47, "slope_cm-1_per_GPa": 8.6, "kinetic_energy_and_motion": "P 60%, Ca 40%; stretches Ca–P"}, {"frequency_cm-1": 252, "symmetry": "Bu", "allowed_in": "infrared", "gruneisen_parameter": 1.32, "slope_cm-1_per_GPa": 7.9, "kinetic_energy_and_motion": "P 61%, Ca 39%; stretches Ca–P"}, {"frequency_cm-1": 253, "symmetry": "Ag", "allowed_in": "Raman", "gruneisen_parameter": 0.3, "slope_cm-1_per_GPa": 1.8, "kinetic_energy_and_motion": "P 69%, Ca 31%"}, {"frequency_cm-1": 259, "symmetry": "Au", "allowed_in": "infrared", "gruneisen_parameter": 1.56, "slope_cm-1_per_GPa": 9.6, "kinetic_energy_and_motion": "P 67%, Ca 33%; stretches Ca–P"}, {"frequency_cm-1": 261, "symmetry": "Bu", "allowed_in": "infrared", "gruneisen_parameter": 0.73, "slope_cm-1_per_GPa": 4.5, "kinetic_energy_and_motion": "Ca 69%, P 31%; stretches Ca–P"}, {"frequency_cm-1": 263, "symmetry": "Bg", "allowed_in": "Raman", "gruneisen_parameter": 1.65, "slope_cm-1_per_GPa": 10.3, "kinetic_energy_and_motion": "P 60%, Ca 40%; stretches Ca–P"}, {"frequency_cm-1": 270, "symmetry": "Ag", "allowed_in": "Raman", "gruneisen_parameter": 0.97, "slope_cm-1_per_GPa": 6.2, "kinetic_energy_and_motion": "P 59%, Ca 41%; stretches Ca–P"}, {"frequency_cm-1": 275, "symmetry": "Bg", "allowed_in": "Raman", "gruneisen_parameter": 1.5, "slope_cm-1_per_GPa": 9.8, "kinetic_energy_and_motion": "P 60%, Ca 40%; stretches Ca–P"}, {"frequency_cm-1": 278, "symmetry": "Au", "allowed_in": "infrared", "gruneisen_parameter": 1.5, "slope_cm-1_per_GPa": 9.9, "kinetic_energy_and_motion": "P 57%, Ca 43%; stretches Ca–P"}, {"frequency_cm-1": 295, "symmetry": "Ag", "allowed_in": "Raman", "gruneisen_parameter": 1.05, "slope_cm-1_per_GPa": 7.4, "kinetic_energy_and_motion": "P 51%, Ca 49%; stretches Ca–P"}, {"frequency_cm-1": 300, "symmetry": "Bu", "allowed_in": "infrared", "gruneisen_parameter": 1.06, "slope_cm-1_per_GPa": 7.5, "kinetic_energy_and_motion": "P 67%, Ca 33%; stretches Ca–P"}, {"frequency_cm-1": 332, "symmetry": "Bu", "allowed_in": "infrared", "gruneisen_parameter": 0.93, "slope_cm-1_per_GPa": 7.3, "kinetic_energy_and_motion": "P 70%, Ca 30%; stretches Ca–P"}, {"frequency_cm-1": 342, "symmetry": "Ag", "allowed_in": "Raman", "gruneisen_parameter": 0.94, "slope_cm-1_per_GPa": 7.6, "kinetic_energy_and_motion": "P 66%, Ca 34%; stretches Ca–P"}], "bulk_modulus_GPa": 42, "percent_change_of_axes_for_1_percent_of_volume": {"a": 0.61, "b": 0.09, "c": 0.34}}, "ground_state": {"method": "r²SCAN+rVV10", "program": "dft", "energy_above_hull_meV_per_atom": 0, "magnetic_order": "none"}, "notes_on_the_results": {"notes": ["A separate calculation of its harmonic spectrum, by frozen waves, found no imaginary mode at its own wavevectors."]}, "run_times": {"this_property": ["r²SCAN+rVV10 relaxation in a fixed cell, 9 runs (15 atoms, 108 k-points): from 13 s (2 steps) to 44 s (4 steps) on 16 vCPUs, summing to 3.4 min.", "r²SCAN+rVV10 finite-difference Γ-point phonons with their ground state, 3 runs (15 atoms, 48 k-points): 2.0 to 4.9 min each on 16 vCPUs (Intel Xeon), summing to 9.9 min.", "Together these used 3.5 vCPU-hours."]}}